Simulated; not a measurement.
{"formula": "Ba2SrYO4", "space_group": "P2/m", "property": "relaxed structure and formation energy", "method": {"name": "r²SCAN", "program": "dft", "known_error": "On oxides and halides in our tests, it missed measured formation enthalpies by 0.07 eV per atom and volumes by 1% on average. Its competing phases and elements may have used any of our builds. Put on one zero, their energies agreed within 0.13 meV per atom in nine of ten, but about one magnetic run in fifty ended in another state."}, "notes": ["A learned potential took the relaxation's first steps, and DFT finished it. No distortion of lower symmetry was looked for, except any that an order of spins or orbitals brings, so the crystal may be unstable against one.", "The hull is built from a list of measured and predicted phases of these elements, in the same method. Most of those were relaxed by a learned potential and then loosely by DFT, which in a few left the potential's cell as it was.", "In our tests the cohesive energies of 22 transition metals missed by 0.4 eV per atom on average, and a compound carries its elements' errors in proportion.", "The states at the Fermi level are averaged over about 0.1 eV.", "A label such as Ba1 counts that element's sites, in the structure's order.", "The formation energy is relative to bcc Ba, fcc Sr (ferromagnetic in r²SCAN, unlike the real metal; the moments lower that metal by about 8 meV per Sr atom), hcp Y (ferromagnetic in r²SCAN, unlike the real metal; the moments lower that metal by about 40 meV per Y atom) and O₂ molecules.", "Our list of phases has no other structure of this formula, so none was compared."], "structure": {"cell": {"a": 6.32, "b": 3.61, "c": 6.581, "beta": 108.51}, "sites": [["Ba", "1a", 0, 0, 0], ["Ba", "1e", 0.5, 0.5, 0], ["Sr", "1f", 0, 0.5, 0.5], ["Y", "1g", 0.5, 0, 0.5], ["O", "2m", 0.2634, 0, 0.708], ["O", "2n", 0.2866, 0.5, 0.2994]], "relaxed_in": "r²SCAN", "before_relaxation": {"source": "a calculated one from the Alexandria database", "space_group": "P2/m", "cell": {"a": 6.401, "b": 3.656, "c": 6.634, "beta": 108.61}, "sites": [["Ba", "1a", 0, 0, 0], ["Ba", "1e", 0.5, 0.5, 0], ["Sr", "1f", 0, 0.5, 0.5], ["Y", "1g", 0.5, 0, 0.5], ["O", "2m", 0.2629, 0, 0.7076], ["O", "2n", 0.2864, 0.5, 0.2996]]}}, "values": {"formation_energy_eV_per_atom": -2.928, "energy_above_hull_meV_per_atom": 78, "cohesive_energy_eV_per_atom": 5.6, "band_gap_eV": 0.0, "states_at_fermi_level_per_eV_per_atom": 0.22, "unenhanced_sommerfeld_coefficient_mJ_per_K2_per_mol_of_atoms": 0.53, "density_g_per_cm3": 6.01, "volume_Å3_per_atom": 17.8, "magnetic_order": "none", "dimensions_of_bonding": 3, "is_polar": false, "nearest_neighbours_Å": {"Y–O": 2.33, "Sr–O": 2.54, "Ba–O": 2.71}, "neighbours": {"Ba1": "6 O (4 at 2.86 and 2 at 2.91 Å) [BaO₆ octahedron, angles 78 to 102°]", "Ba2": "6 O (4 at 2.71 and 2 at 2.72 Å) [BaO₆ octahedron, angles 77 to 103°]", "Sr": "6 O (4 at 2.54 and 2 at 2.56 Å) [SrO₆ octahedron, angles 80 to 100°]", "Y": "6 O (2 at 2.33 and 4 at 2.39 Å) [YO₆ octahedron, angles 82 to 98°]", "O1": "1 Y at 2.33 Å, 2 Sr at 2.54 Å and 3 Ba (2 at 2.71 and 1 at 2.91 Å)", "O2": "2 Y at 2.39 Å, 1 Sr at 2.56 Å and 3 Ba (1 at 2.72 and 2 at 2.86 Å)"}, "shortest_distances_of_other_pairs_Å": {"Ba–Ba": 3.61, "Sr–Sr": 3.61, "Y–Y": 3.61, "Sr–Y": 3.64, "Ba–Sr": 3.75, "Ba–Y": 3.75}, "lowest_mixture_of_other_formulas": [{"formula": "BaY2O4", "space_group": "Pnma", "share_of_atoms": 0.438, "formation_energy_eV_per_atom": -3.585, "structure_is_from": "the Materials Project"}, {"formula": "SrO", "space_group": "Fm-3m", "share_of_atoms": 0.25, "formation_energy_eV_per_atom": -2.976, "structure_is_from": "the Materials Project"}, {"formula": "Ba2O", "space_group": "Ibam", "share_of_atoms": 0.188, "formation_energy_eV_per_atom": -1.86, "structure_is_from": "our own calculations"}, {"formula": "BaO", "space_group": "Fm-3m", "share_of_atoms": 0.125, "formation_energy_eV_per_atom": -2.759, "structure_is_from": "the Materials Project"}], "energy_above_that_mixture_meV_per_atom": 78}, "notes_on_the_results": {"notes": ["Through its 6 O, Ba1 shares edges with 6 Ba, 4 Sr and 2 Y, and corners with 6 Y. Through its 6 O, Ba2 shares edges with 6 Ba, 2 Sr and 4 Y, and corners with 6 Sr. Through its 6 O, Sr shares edges with 6 Ba, 2 Sr and 4 Y, and corners with 6 Ba. Through its 6 O, Y shares edges with 6 Ba, 4 Sr and 2 Y, and corners with 6 Ba.", "No lower state came from starting with parallel or opposed spins."]}, "run_times": {"relaxation_and_ground_state": ["The learned potential PET-MAD, first guess at the structure, which DFT may not use (8 atoms): 12 s on 4 vCPUs (Intel Xeon).", "r²SCAN single point, 8 runs (8 atoms): from 9 s (120 k-points, light settings) to 25 s (60 k-points, spin-polarised) on 4 vCPUs (Intel Xeon), summing to 2.0 min.", "r²SCAN single point, 6 runs: from 5 s (16 atoms, 64 k-points, spin-polarised, light settings) to 16 s (16 atoms, 70 k-points, spin-polarised, light settings) on 16 vCPUs, summing to 70 s.", "r²SCAN relaxation, 2 runs (8 atoms): 7 s (250 k-points, 5 steps) and 9 s (616 k-points, 3 steps) on 16 vCPUs (AMD EPYC).", "r²SCAN single point with band energies (8 atoms, 320 k-points, bands at 446 k-points): 9 s on 16 vCPUs (AMD EPYC).", "Together these used 34 vCPU-minutes."]}}